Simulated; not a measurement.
{"formula": "GeS", "space_group": "Cmcm", "property": "dielectric response", "method": {"name": "r²SCAN perturbation theory for the field, and r²SCAN+rVV10 finite displacements for the vibrations, at 0 K", "program": "dft", "known_error": "In our tests against measurements, in r²SCAN, electronic permittivities of main-group and closed-shell compounds were typically 4% too high (65 crystals)."}, "notes": ["In our tests on crystals that have gaps under 1.5 eV and no Pb or Bi, the electronic permittivity was up to 40% off.", "The indices and the reflectance, at normal incidence, hold well below the gap and above the vibrations, and the polarisability is by Clausius and Mossotti's relation. A single permittivity is a mean over directions, and the single index and the reflectance follow from the mean electronic permittivity. The principal indices are listed lowest first, and the birefringence is their spread.", "Tensors have x along a and y in the plane of a and b, and a Born tensor is that of the atom at its site's listed position, with a row for each direction of the field.", "The listed frequencies are harmonic, at Γ and transverse, with each degenerate set given once, and a negative one is imaginary. Stability away from Γ wasn't calculated."], "caution": "Some of these results are doubtful; see the notes after them.", "values": {"static_permittivity": null, "electronic_permittivity": 19.2, "ionic_permittivity": null, "refractive_index": 4.38, "principal_refractive_indices": [3.097, 4.847, 4.957], "birefringence": 1.86, "reflectance_below_the_gap": 0.395, "electronic_polarisability_Å3_per_formula_unit": 8.22, "static_permittivity_tensor": null, "electronic_permittivity_tensor": [[23.5, 0, 0], [0, 9.59, 0], [0, 0, 24.6]], "born_charges_e": [{"site": "Ge", "mean": 4.62, "tensor": [[5.8, 0, 0], [0, 2.18, 0], [0, 0, 5.89]]}, {"site": "S", "mean": -4.62, "tensor": [[-5.8, 0, 0], [0, -2.18, 0], [0, 0, -5.89]]}], "infrared_active_frequencies_cm-1": [-157, -147, 295], "permittivity_that_each_adds": null, "other_optical_frequencies_cm-1": [-60, -41, 107, 184, 185, 299], "highest_polar_longitudinal_frequency_cm-1": 338}, "measured": ["Measured on GeS (Pnma): electronic permittivity 14.8 (along c).", "Measured on GeS (Pnma): refractive index 3.267 (at 589 nm)."], "structure": {"cell": {"a": 3.854, "b": 10.839, "c": 3.841}, "sites": [["Ge", "4c", 0, 0.1351, 0.25], ["S", "4c", 0, 0.3523, 0.25]], "relaxed_in": "r²SCAN+rVV10", "starting_structure": "a calculated one from the Alexandria database"}, "ground_state": {"method": "r²SCAN+rVV10", "program": "dft", "energy_above_hull_meV_per_atom": 88, "magnetic_order": "none"}, "notes_on_the_results": {"notes": ["Light that passes straight through the layers has indices of 4.847 and 4.957, which differ by 0.110. The least direct gap is only 1.17 eV in r²SCAN+rVV10, whose gaps are usually too narrow, so the electronic permittivity and the figures that grow with it may be too large. In our tests r²SCAN's ε∞ was 7% above measurement in GaAs, but 29% in Cu₂O, whose band edge has d states.", "The static permittivity is too unsure to count as a result. A vibration at Γ is imaginary, at 157i cm⁻¹, so in r²SCAN+rVV10 the crystal would distort, unless zero-point motion or heat holds it. The ions' response holds only at a minimum. Moving the atoms along the vibration at 157i cm⁻¹ would lower the space group to Cmc2_1. From the electrons and the real vibrations alone, the static permittivity would be 23.5 along a, 12.6 along b and 24.6 along c, with a mean of 20.2. That leaves out a polar vibration that came out imaginary or at zero, so a real crystal's value may be far higher for a field along that vibration's dipole.", "The lowest optical vibration's kinetic energy is 69% S and 31% Ge, and the highest one's 77% S and 23% Ge.", "The structure's symmetry forbids piezoelectricity.", "The remaining notes are on the crystal's structure and ground state.", "Another structure of this formula, a measured one (COD 2107064) in space group Pnma, lies 68 meV per atom below the crystal.", "At its size, the gap in r²SCAN+rVV10 is typically 20 to 40% too narrow, by our tests, and can be under half the real one."]}, "run_times": {"this_property": ["r²SCAN+rVV10 finite-difference Γ-point phonons with their ground state (4 atoms, 256 k-points): 12 s on 16 vCPUs (Intel Xeon).", "r²SCAN DFPT permittivity and Born charges with their ground state (4 atoms, 256 k-points, 3,456-point k-mesh for the density and further k-points of its own for the field's response): 3.6 min on 4 vCPUs (Intel Xeon).", "Together these used 18 vCPU-minutes."]}}